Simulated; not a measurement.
{"title": "SiH₃CH₃(g) + H* → SiH₂CH₃* + H₂(g), at a surface Sn atom next to Ge on H-covered Ge(001)-2×1", "sort": "exchange with a surface group", "process": "epitaxy on Ge from the vapour, or its doping, pretreatment or contamination", "equation": "SiH₃CH₃(g) + H* → SiH₂CH₃* + H₂(g)", "surface": "H-covered Ge(001)-2×1: rows of dimers, eight to a cell. Each dangling bond bears H. The site is the two atoms of one dimer (Sn and Ge), which each bear H. The step takes place at the first of those two atoms. In the equation, * marks a group on the surface.", "molecules": ["methylsilane"], "series": [{"series": "exchange with a surface group, as the reaction changes (crystal: Ge; face: (001)-2×1; cover of the other sites: H; at a surface Sn atom next to Ge)", "what_changes": "the reaction", "here": "SiH₃CH₃(g) + H* → SiH₂CH₃* + H₂(g)"}, {"series": "exchange with a surface group, as the site's atoms change (reaction: SiH₃CH₃(g) + H* → SiH₂CH₃* + H₂(g); crystal: Ge; face: (001)-2×1; cover of the other sites: H)", "what_changes": "the site's atoms", "here": "at a surface Sn atom next to Ge"}], "method": {"slab": "The slab has 7 atomic layers, and was built at the bulk's r²SCAN+rVV10 lattice constants. Its lowest two layers are held, as is the underside's ending of H. The top's reconstruction and cover were chosen, and weren't tested against others. For this record DFT relaxed all but the 64 held atoms of the slab's 160 (SnGe₁₁₁H₄₈), in a periodic cell of 16.00 by 16.00 Å at 90° (2.56 nm²) that is 27.5 Å high.", "dft": "Plane-wave PAW DFT in our DFT code, with a cutoff of 510 eV (around which the plane waves fade out), the single k-point (0.25, 0.25), Gaussian smearing of 0.02 eV and a dipole correction. Each gas is one molecule in a box, at the same cutoff. Structures were converged on r²SCAN+rVV10's own forces, to 0.03 eV/Å unless a doubt says otherwise, by our optimiser, in which a learned potential only chooses the next point. Each energy is then a single point with a search for lower electronic states, magnetic ones included. The values in HSE06-D3(BJ), rev-vdW-DF2, RPBE and ωB97M-V are such single points on r²SCAN+rVV10's structures, and not those methods' own minima or saddles. RPBE has no dispersion term, so can put a state that dispersion binds, as it does a large adsorbed molecule, far too high.", "search": "Paths were searched with the potential PET-MAD (PET-MAD-S 1.6, learned from r²SCAN without spin), with D3(BJ) added. From 2 choices of reacting atoms it relaxed 112 poses with the bonds half made, tried to climb from 22 of them to saddles, and drove the bonds from 10 other starts, and found 8 paths, repeats included. The choices were of these sorts: the two bonds swap partners; the molecule's Si atom gives one of its own H atoms to the leaving group, and takes the surface's. 4 of the lowest paths were then tried in DFT. The record gives one that runs downhill from the gas if there is one, and otherwise the lowest, preferring those without side reactions. Each saddle has a negative curvature in DFT, and was followed down on both sides. A lower path, or another reaction altogether, may exist. Any barrier between the gas and the path's start wasn't searched for in DFT.", "clusters": "A value “on a cluster” is the slab's in ωB97M-V, plus the named method's less ωB97M-V's on CH16Ge3SiSn, which is cut from each structure around the reacting atoms, with H on its 8 cut bonds. A gas is its own cluster. Those runs are our DFT code's, all-electron and scalar-relativistic, with the functionals in x2c-TZVPPall with added diffuse functions, and with no counterpoise correction. CCSD(T) is on restricted Hartree–Fock orbitals, with a frozen core and frozen natural orbitals, in x2c-TZVPPall, and MP2 adds the step to x2c-QZVPPall with diffuse functions, without extrapolating. Whatever the cluster leaves out, such as most of a molecule's binding by dispersion, stays the hybrid's. As a test of the cut, the change from r²SCAN+rVV10 to ωB97M-V in the barrier differs by 0.04 eV between cluster and slab, or 2% of that value.", "zero_point_terms": "They are harmonic, from the vibrations of 14 atoms at and around the reacting bonds, with all the others held. Each is for r²SCAN+rVV10's own states, and needn't suit a method whose value is between others.", "warnings": "The optimiser's points go through the program's interface for dynamics, which can warn of a trajectory's energy whenever the search jumps to an unrelated structure. A real change of electronic state at a given structure shows against its single point, and is then listed as a doubt."}, "known_errors": ["This sort of step hasn't been checked against measurements. Where 17 of our saddles' energies from the gas were set against experiments, mostly for small molecules on silicon and metals, r²SCAN+rVV10 was off by 0.38 eV on average (70% of their mean size), and too low in 16. On the same structures the error was 0.30 eV (55%) in rev-vdW-DF2, 0.28 eV (51%) in RPBE.", "In 94 random steps of this kind, a second search with two to four times the tries found a path more than 0.1 eV lower, or one with no barrier, in 6, where barriers averaged 1.0 eV. Six slower ones hadn't ended, and neither search can find a mechanism that wasn't among its routes.", "On our structures, mostly of non-metals, VASP's single points repeated 133 of r²SCAN+rVV10's barriers to 0.008 eV on average (1% of their mean size), and 159 reaction energies to 0.012 eV (1%). A finer k-mesh moved such values by under 0.01 eV on average (under 1%), and by 0.17 eV at most.", "Energies are electronic ones, extrapolated to no smearing, with no zero-point, thermal or entropy terms and no spin–orbit coupling. They hold for this slab and coverage, and the slab's size wasn't varied for this case."], "doubts": ["Some of these results are doubtful; see the notes after them."], "reacting_bonds": {"site_and_mechanism": "the two bonds swap partners", "bonds_to_form": ["Si161–Sn11", "H166–H159"], "bonds_to_break": ["Si161–H166", "Sn11–H159"]}, "outcome": "One saddle was found on the path.", "values": [{"quantity": "barrier", "definition": "The energy of the saddle less that of the adsorbed complex. The path itself starts 0.05 eV above the latter, and no barrier between those two was calculated.", "eV": {"r²SCAN+rVV10": 2.08, "CCSD(T) on a cluster": 2.42, "HSE06-D3(BJ)": 2.12, "rev-vdW-DF2": 1.94, "RPBE": 2.08, "ωB97M-V": 2.45}, "agreement": "The slab's 4 methods with dispersion span 0.51 eV, or 25% of r²SCAN+rVV10's value.", "zero_point_term_to_add_eV": {"r²SCAN+rVV10": -0.03}}, {"quantity": "saddle's energy from the gas", "definition": "The energy of the saddle less that of the reactants apart. It's negative where the saddle lies below the gas's level.", "eV": {"r²SCAN+rVV10": 1.83, "CCSD(T) on a cluster": 2.1, "HSE06-D3(BJ)": 1.76, "rev-vdW-DF2": 1.7, "RPBE": 2.27, "ωB97M-V": 2.13}, "agreement": "The slab's 4 methods with dispersion agree on the sign, and span 0.43 eV, or 23% of r²SCAN+rVV10's value. RPBE, without dispersion, has the same sign as r²SCAN+rVV10.", "zero_point_term_to_add_eV": {"r²SCAN+rVV10": 0.0}}, {"quantity": "reverse barrier", "definition": "The energy of the saddle less that of the path's end.", "eV": {"r²SCAN+rVV10": 2.24, "CCSD(T) on a cluster": 2.52, "HSE06-D3(BJ)": 2.3, "rev-vdW-DF2": 2.17, "RPBE": 2.41, "ωB97M-V": 2.49}, "agreement": "The slab's 4 methods with dispersion span 0.32 eV, or 14% of r²SCAN+rVV10's value.", "zero_point_term_to_add_eV": {"r²SCAN+rVV10": 0.05}}, {"quantity": "largest rise", "definition": "Each method's own largest rise from one state to a later one, between the reactants and the products, among the states that it calculated. In r²SCAN+rVV10 it's from the adsorbed complex to the saddle.", "eV": {"r²SCAN+rVV10": 2.08, "CCSD(T) on a cluster": 2.42, "HSE06-D3(BJ)": 2.12, "rev-vdW-DF2": 1.94, "RPBE": 2.27, "ωB97M-V": 2.45}, "agreement": "The slab's 4 methods with dispersion span 0.51 eV, or 25% of r²SCAN+rVV10's value.", "zero_point_term_to_add_eV": {"r²SCAN+rVV10": -0.03}}, {"quantity": "adsorption energy", "definition": "The energy of the adsorbed complex less that of the reactants apart. It's negative where the gas binds, before it reacts. Only places near the reacting sites were searched.", "eV": {"r²SCAN+rVV10": -0.25, "CCSD(T) on a cluster": -0.32, "HSE06-D3(BJ)": -0.36, "rev-vdW-DF2": -0.24, "RPBE": 0.18, "ωB97M-V": -0.32}, "agreement": "The slab's 4 methods with dispersion agree on the sign, and span 0.12 eV, or 48% of r²SCAN+rVV10's value. RPBE, without dispersion, has the opposite sign to r²SCAN+rVV10.", "zero_point_term_to_add_eV": {"r²SCAN+rVV10": 0.03}}, {"quantity": "reaction energy", "definition": "The energy of the products apart less that of the reactants apart. It's negative where the step releases energy. The surface after was relaxed from this path's end, and may not be in its lowest form.", "eV": {"r²SCAN+rVV10": -0.4, "CCSD(T) on a cluster": -0.4, "HSE06-D3(BJ)": -0.51, "rev-vdW-DF2": -0.44, "RPBE": -0.12, "ωB97M-V": -0.35}, "agreement": "The slab's 4 methods with dispersion agree on the sign, and span 0.16 eV, or 40% of r²SCAN+rVV10's value. RPBE, without dispersion, has the same sign as r²SCAN+rVV10.", "zero_point_term_to_add_eV": {"r²SCAN+rVV10": -0.09}}, {"quantity": "reaction energy before anything leaves", "definition": "The energy of the path's end less that of the reactants apart.", "eV": {"r²SCAN+rVV10": -0.41, "CCSD(T) on a cluster": -0.42, "HSE06-D3(BJ)": -0.54, "rev-vdW-DF2": -0.47, "RPBE": -0.14, "ωB97M-V": -0.37}, "agreement": "The slab's 4 methods with dispersion agree on the sign, and span 0.17 eV, or 41% of r²SCAN+rVV10's value. RPBE, without dispersion, has the same sign as r²SCAN+rVV10.", "zero_point_term_to_add_eV": {"r²SCAN+rVV10": -0.06}}, {"quantity": "desorption energy of what leaves", "definition": "The energy of the products apart less that of the path's end. It includes the surface's relaxation afterwards, and no barrier to it was searched for.", "eV": {"r²SCAN+rVV10": 0.01, "CCSD(T) on a cluster": 0.02, "HSE06-D3(BJ)": 0.03, "rev-vdW-DF2": 0.02, "RPBE": 0.02, "ωB97M-V": 0.02}, "agreement": "The slab's 4 methods with dispersion agree on the sign, and span 0.02 eV.", "zero_point_term_to_add_eV": {"r²SCAN+rVV10": -0.03}}], "rate_constants": {"about": "log₁₀ of rates in s⁻¹ over one saddle at one site, by harmonic transition-state theory. Each takes its method's energies, and r²SCAN+rVV10's quantum vibrations of the atoms that the zero-point terms cover, with those under 50 cm⁻¹ raised to that. The spread is that of the methods with dispersion. It isn't the whole error, since tunnelling, other paths, anharmonic motion and the other atoms' entropy are left out. None is given where a barrier is too low for the theory, or from a molecule that the method binds by under 3kT. They haven't been checked against measurements, and aren't rates of growth or etching.", "tables": [{"of": "From the gas over the saddle. It's for a free site and an ideal gas at 1 Torr, and holds while adsorbed molecules mostly desorb again. None is given where they would mostly fill the site.", "rates": [{"celsius": 300, "log10_per_second": {"r²SCAN+rVV10": -14.0, "CCSD(T) on a cluster": -16.4, "HSE06-D3(BJ)": -13.4, "rev-vdW-DF2": -12.9, "RPBE": -17.9, "ωB97M-V": -16.6}, "spread_in_decades": 3.7}, {"celsius": 400, "log10_per_second": {"r²SCAN+rVV10": -11.5, "CCSD(T) on a cluster": -13.5, "HSE06-D3(BJ)": -11.0, "rev-vdW-DF2": -10.6, "RPBE": -14.8, "ωB97M-V": -13.7}, "spread_in_decades": 3.1}, {"celsius": 500, "log10_per_second": {"r²SCAN+rVV10": -9.6, "CCSD(T) on a cluster": -11.4, "HSE06-D3(BJ)": -9.2, "rev-vdW-DF2": -8.8, "RPBE": -12.5, "ωB97M-V": -11.6}, "spread_in_decades": 2.8}]}, {"of": "From the adsorbed complex over the saddle. The molecule can desorb instead, so this doesn't rank gases by how readily they react.", "rates": [{"celsius": 300, "log10_per_second": {"r²SCAN+rVV10": -5.7, "CCSD(T) on a cluster": -8.7, "HSE06-D3(BJ)": -6.1, "rev-vdW-DF2": -4.5, "RPBE": null, "ωB97M-V": -9.0}, "spread_in_decades": 4.5}, {"celsius": 400, "log10_per_second": {"r²SCAN+rVV10": -3.0, "CCSD(T) on a cluster": -5.6, "HSE06-D3(BJ)": -3.3, "rev-vdW-DF2": -2.0, "RPBE": null, "ωB97M-V": -5.8}, "spread_in_decades": 3.8}, {"celsius": 500, "log10_per_second": {"r²SCAN+rVV10": -1.0, "CCSD(T) on a cluster": -3.2, "HSE06-D3(BJ)": -1.3, "rev-vdW-DF2": -0.1, "RPBE": null, "ωB97M-V": -3.4}, "spread_in_decades": 3.3}]}]}, "states": {"about": "All of these are r²SCAN+rVV10's, unless a key names another method. An atom's number is its place in the cell, and a bonded neighbour is any atom within about 1.3 times the sum of the covalent radii, which at a saddle can be a mere contact. Energies count from the surface before the step, with any arriving gas far away. An imaginary wavenumber is from DFT's curvature along a direction that the optimiser's model gave, so its size is a lower limit. Stiff vibrations are the harmonic ones above 1300 cm⁻¹, of the atoms around the reacting bonds alone. Bader's charges are left out where their basins were doubtful, and on a slab with covalent bonds between like atoms, where their signs can mislead. Löwdin's are on another scale, and are too positive by the electrons that their orbitals miss, as their mean shows. A slab's gap and edges are those of the whole thin slab at its k-points, surface states and underside included, so they aren't the material's own. Those points omit Γ, so they can overstate even the slab's gap, and serve only to compare states. Where a molecule has no bound empty level, its LUMO is a state of its box. The dipole is the whole cell's, and is positive where its positive end is on top.", "in_order": [{"state": "the surface before the step", "is": "a minimum", "lengths_Å": {"Sn11–H159": 1.72}, "stiff_vibrations_per_cm": [1851, 2051], "bonded_neighbours_Å": {"Sn11": "H159 1.72, Ge23 2.61, Ge27 2.61, Ge12 2.67", "H159": "Sn11 1.72"}, "loewdin_charges_e": {"Sn11": 0.34, "H159": -0.07, "mean of all atoms": 0.03}, "gap_eV": {"r²SCAN+rVV10": 1.78, "HSE06-D3(BJ)": 2.17}, "band_edges_from_the_vacuum_eV": {"r²SCAN+rVV10": {"highest_filled": -5.12, "lowest_empty": -3.34}, "HSE06-D3(BJ)": {"highest_filled": -5.29, "lowest_empty": -3.12}}, "dipole_e_Å": 0.19}, {"state": "the arriving gas", "is": "a molecule of SiCH₆", "lengths_Å": {"Si161–H166": 1.48}, "stiff_vibrations_per_cm": [1457, 1458, 2216, 2217, 2221, 3039, 3117, 3118], "bonded_neighbours_Å": {"Si161": "H168 1.48, H167 1.48, H166 1.48, C162 1.87", "H166": "Si161 1.48"}, "loewdin_charges_e": {"Si161": 0.74, "H166": -0.1, "mean of all atoms": 0.04}, "homo_lumo_gap_eV": {"r²SCAN+rVV10": 8.06, "HSE06-D3(BJ)": 8.33}}, {"state": "the adsorbed complex", "is": "a minimum off the path, the lowest that was found with the gas whole, which may lie at another site", "energy_eV": -0.25, "lengths_Å": {"Si161–H166": 1.48, "Si161–H154": 2.96, "Si161–H159": 3.1}, "bonded_neighbours_Å": {"H154": "Ge10 1.54", "H159": "Sn11 1.72", "Si161": "H166 1.48, H167 1.49, H168 1.49, C162 1.87", "H166": "Si161 1.48"}, "loewdin_charges_e": {"H154": -0.03, "H159": -0.09, "Si161": 0.71, "H166": -0.1, "mean of all atoms": 0.03}, "gap_eV": {"r²SCAN+rVV10": 1.78, "HSE06-D3(BJ)": 2.17}, "dipole_e_Å": 0.29}, {"state": "the path's start", "is": "a minimum", "energy_eV": -0.19, "lengths_Å": {"Si161–Sn11": 4.76, "H166–H159": 2.71, "Si161–H166": 1.49, "Sn11–H159": 1.72}}, {"state": "the saddle", "is": "a saddle", "energy_eV": 1.83, "lengths_Å": {"Si161–Sn11": 3.25, "H166–H159": 0.88, "Si161–H166": 1.76, "Sn11–H159": 2.32}, "angles_deg": {"H166–Si161–Sn11": 72, "H159–Sn11–Si161": 31, "Si161–H166–H159": 74, "Sn11–H159–H166": 177}, "imaginary_wavenumber_per_cm": 713, "bonded_neighbours_Å": {"Sn11": "Ge23 2.65, Ge27 2.67, Ge12 2.71", "H159": "H166 0.88, Si161 1.74", "Si161": "H168 1.47, H167 1.49, H159 1.74, H166 1.76, C162 1.85", "H166": "H159 0.88, Si161 1.76"}, "loewdin_charges_e": {"Sn11": -0.04, "H159": 0.12, "Si161": 0.9, "H166": 0.08, "mean of all atoms": 0.03}, "gap_eV": {"r²SCAN+rVV10": 1.74, "HSE06-D3(BJ)": 2.12}, "dipole_e_Å": 0.75}, {"state": "the path's end", "is": "a minimum", "energy_eV": -0.41, "lengths_Å": {"Si161–Sn11": 2.58, "H166–H159": 0.74, "Si161–H166": 4.29, "Sn11–H159": 5.35}, "bonded_neighbours_Å": {"Sn11": "Si161 2.58, Ge27 2.62, Ge23 2.62, Ge12 2.68", "H159": "H166 0.74", "Si161": "H168 1.49, H167 1.49, C162 1.87, Sn11 2.58", "H166": "H159 0.74"}, "loewdin_charges_e": {"Sn11": 0.2, "H159": 0.03, "Si161": 0.57, "H166": 0.04, "mean of all atoms": 0.03}, "gap_eV": {"r²SCAN+rVV10": 1.77, "HSE06-D3(BJ)": 2.16}, "dipole_e_Å": 0.34}, {"state": "the surface after the step", "is": "a minimum", "lengths_Å": {"Si161–Sn11": 2.58}, "stiff_vibrations_per_cm": [1444, 1448, 2046, 2186, 2205, 3026, 3103, 3117], "bonded_neighbours_Å": {"Sn11": "Si161 2.58, Ge27 2.62, Ge23 2.62, Ge12 2.68", "Si161": "H168 1.49, H167 1.49, C162 1.87, Sn11 2.58"}, "loewdin_charges_e": {"Sn11": 0.2, "Si161": 0.57, "mean of all atoms": 0.03}, "gap_eV": {"r²SCAN+rVV10": 1.77, "HSE06-D3(BJ)": 2.16}, "band_edges_from_the_vacuum_eV": {"r²SCAN+rVV10": {"highest_filled": -5.03, "lowest_empty": -3.25}, "HSE06-D3(BJ)": {"highest_filled": -5.2, "lowest_empty": -3.04}}, "dipole_e_Å": 0.32}, {"state": "the leaving gas", "is": "a molecule of H₂", "lengths_Å": {"H166–H159": 0.74}, "stiff_vibrations_per_cm": [4432], "bonded_neighbours_Å": {"H159": "H166 0.74", "H166": "H159 0.74"}, "loewdin_charges_e": {"H159": 0.04, "H166": 0.04, "mean of all atoms": 0.04}, "homo_lumo_gap_eV": {"r²SCAN+rVV10": 10.91, "HSE06-D3(BJ)": 11.49}}]}, "structures": {"about": "Positions in Å of the reacting groups and the atoms that hold them, with the vacuum along +z. The slab is periodic in its plane, so two bonded atoms may be printed a cell apart. The minima and saddles are r²SCAN+rVV10's.", "the path's start": "Sn11 8.75 8.01 15.54; Ge12 11.41 8.00 15.38; Ge23 8.09 5.94 14.10; Ge27 8.09 10.07 14.08; H159 8.20 8.05 17.17; Si161 5.57 7.59 19.06; C162 5.97 6.06 18.06; H163 5.61 5.16 18.57; H164 5.50 6.09 17.07; H165 7.05 5.96 17.92; H166 5.86 8.83 18.29; H167 4.14 7.61 19.44; H168 6.38 7.62 20.30", "the saddle": "Sn11 8.67 7.99 15.78; Ge12 11.35 8.00 15.41; Ge23 8.11 6.02 14.10; Ge27 8.11 9.98 14.08; H159 6.80 9.12 16.57; Si161 6.43 8.39 18.11; C162 6.20 6.57 17.90; H163 5.45 6.23 18.62; H164 5.84 6.34 16.90; H165 7.14 6.05 18.05; H166 6.06 9.53 16.82; H167 5.16 8.98 18.62; H168 7.54 8.98 18.88", "the path's end": "Sn11 8.69 8.01 15.59; Ge12 11.37 8.00 15.40; Ge23 8.09 5.95 14.08; Ge27 8.10 10.05 14.05; H159 7.49 11.63 19.34; Si161 7.40 8.11 17.82; C162 6.53 6.49 18.16; H163 5.86 6.59 19.02; H164 5.94 6.18 17.30; H165 7.25 5.70 18.38; H166 6.94 11.93 19.72; H167 6.41 9.21 17.65; H168 8.31 8.49 18.93"}, "notes_on_the_results": {"doubts": ["Another proposed path, which might be lower, came to nothing in DFT. It reacted in another way first."]}, "run_times": ["relaxations with the learned potential PET-MAD and D3(BJ) (160 atoms): 27 s on 8 vCPUs (AMD EPYC).", "search for the step's paths with the learned potential PET-MAD and D3(BJ) (168 atoms): 5,145 s on 16 vCPUs (Intel Xeon).", "r²SCAN+rVV10 relaxation in our DFT code, with the learned potential PET-MAD choosing the steps, 5 runs (160 to 168 atoms): 163 to 422 s each on 16 vCPUs (AMD EPYC, Intel Xeon, Intel Xeon 6975P-C).", "r²SCAN+rVV10 single point in our DFT code, with a search for lower electronic states, 8 runs (160 to 168 atoms): 228 to 824 s each on 16 vCPUs (AMD EPYC, AMD EPYC 9755, Intel Xeon, Intel Xeon 6975P-C, Intel Xeon Platinum 8488C).", "r²SCAN+rVV10 relaxation of a molecule in our DFT code, with the learned potential PET-MAD choosing the steps, 2 runs (2 to 8 atoms): 14 to 19 s each on 8 vCPUs (AMD EPYC, Intel Xeon).", "r²SCAN+rVV10 single point of a molecule in our DFT code, with a search for lower electronic states, 2 runs (2 to 8 atoms): 18 to 23 s each on 8 vCPUs (AMD EPYC, Intel Xeon).", "r²SCAN+rVV10 search for saddles and their ends in our DFT code, with the learned potential PET-MAD choosing the steps (168 atoms): 13,719 s on 16 vCPUs (Intel Xeon).", "rev-vdW-DF2 single point of a molecule in our DFT code, with a search for lower electronic states, 2 runs (2 to 8 atoms): 14 to 18 s each on 8 vCPUs (AMD EPYC, AMD EPYC 9755).", "RPBE single point of a molecule in our DFT code, with a search for lower electronic states, 2 runs (2 to 8 atoms): 8 to 9 s each on 8 vCPUs (AMD EPYC, AMD EPYC 9755).", "HSE06-D3(BJ) single point of a molecule in our DFT code, with a search for lower electronic states, 2 runs (2 to 8 atoms): 9 to 14 s each on 8 vCPUs (AMD EPYC, AMD EPYC 9755).", "ωB97M-V single point of a molecule in our DFT code, with a search for lower electronic states, 2 runs (2 to 8 atoms): 40 to 41 s each on 8 vCPUs (AMD EPYC, AMD EPYC 9755).", "rev-vdW-DF2 single point in our DFT code, with a search for lower electronic states (160 atoms): 245 s on 16 vCPUs (AMD EPYC).", "RPBE single point in our DFT code, with a search for lower electronic states (160 atoms): 249 s on 16 vCPUs (Intel Xeon).", "a run of our DFT code that needed more memory, 2 runs (160 atoms): 667 to 1,033 s each on 16 vCPUs (AMD EPYC, Intel Xeon).", "HSE06-D3(BJ) single point in our DFT code, with a search for lower electronic states (160 atoms): 2,155 s on 32 vCPUs (Intel Xeon).", "ωB97M-V single point in our DFT code, with a search for lower electronic states (160 atoms): 3,157 s on 32 vCPUs (AMD EPYC).", "rev-vdW-DF2 single points on 4 structures in our DFT code, with a search for lower electronic states (168 atoms): 1,109 s on 16 vCPUs (AMD EPYC).", "RPBE single points on 4 structures in our DFT code, with a search for lower electronic states (168 atoms): 1,586 s on 16 vCPUs (Intel Xeon Platinum 8488C).", "HSE06-D3(BJ) single points on 4 structures in our DFT code, with a search for lower electronic states (168 atoms): 215 s on one H100.", "ωB97M-V single points on 4 structures in our DFT code, with a search for lower electronic states (168 atoms): 584 s on one H100.", "r²SCAN+rVV10 force constants by finite differences in our DFT code, 5 runs (160 to 168 atoms): 1,401 to 5,000 s each on 16 vCPUs (AMD EPYC, AMD EPYC 9755, Intel Xeon).", "r²SCAN+rVV10 force constants by finite differences in our DFT code, 2 runs (2 to 8 atoms): 28 to 98 s each on 8 vCPUs (AMD EPYC, AMD EPYC 9755).", "single points of a molecule or a capped cluster in HSE06-D3(BJ), ωB97M-V, r²SCAN+rVV10, in a triple-zeta basis, in our DFT code, 7 runs (2 to 22 atoms): 3 to 43 s each on 8 vCPUs (AMD EPYC, AMD EPYC 9755).", "CCSD(T) of a molecule or a capped cluster in a triple-zeta basis, with MP2 in a quadruple-zeta one, in our DFT code, 5 runs (14 to 22 atoms): 44 to 556 s each on 16 vCPUs (AMD EPYC, Intel Xeon).", "CCSD(T) of a molecule or a capped cluster in a triple-zeta basis, with MP2 in a quadruple-zeta one, in our DFT code, 2 runs (2 to 8 atoms): 5 to 9 s each on 8 vCPUs (AMD EPYC)."]}